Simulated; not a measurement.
{"formula": "NaF", "space_group": "Fm-3m", "property": "relaxed structure and ground state", "method": {"name": "rVV10", "program": "VASP 6.6.1", "in_general": "The crystal is relaxed with density functional theory in VASP, a plane-wave PAW code, using rVV10, a nonlocal van der Waals functional, with spin. DFT starts from a learned potential's guess (PET-MAD or PET-OMat) where that lies near the starting structure, and from the starting structure too where the guess goes far. A few collinear magnetic orders are tried wherever a moment survives, and the relaxation keeps the starting symmetry unless such an order lowers it. All this is at 0 K, for perfectly ordered crystals, without zero-point energy, spin–orbit coupling or a Hubbard U. VASP gives the energies, forces and stresses, and our own optimiser moves the atoms and the cell, with the stress corrected for the finite cutoff."}, "structure": {"cell": {"a": 4.634}, "sites": [["Na", "4a", 0, 0, 0], ["F", "4b", 0.5, 0.5, 0.5]], "relaxed_in": "rVV10", "starting_structure": "a measured one from the Crystallography Open Database", "before_relaxation": {"space_group": "Fm-3m", "cell": {"a": 4.634}, "sites": [["Na", "4a", 0, 0, 0], ["F", "4b", 0.5, 0.5, 0.5]]}}, "values": {"volume_Å3_per_atom": 12.44, "density_g_per_cm3": 2.8, "formation_energy_eV_per_atom": -2.871, "band_gap_eV": 6.0, "least_direct_gap_eV": 6.0, "magnetic_order": "none"}, "measured": ["Measured at 303 K: a = 4.634 Å (Deshpande, Acta Crystallographica, 1961; COD 9007457). The relaxed volume is the same."], "notes_on_the_results": {"notes": ["Relaxed NaF: space group Fm-3m, 2 atoms in the primitive cell, 12.44 Å³ per atom, 2.80 g/cm³", "Neighbours: Na has 6 F at 2.32 Å [NaF₆ octahedron]. F has 6 Na at 2.32 Å. The shortest Na–Na distance is 3.28 Å.", "Formation energy: −2.871 eV per atom, from bcc Na (space group Im-3m) and F₂ molecules.", "Magnetism: no moments survive from a start with parallel spins.", "Band gap (rVV10): 6.00 eV, direct, at Γ."]}, "run_times": {"this_calculation": ["VASP, rVV10 single point, 2 runs (2 atoms): 7 s (9×9×9 k-mesh) and 8 s (6×6×6 k-mesh, spin-polarised, light settings) on 16 vCPUs (AMD EPYC).", "The learned potential PET-OMat, finite-difference Hessian to precondition DFT's relaxation (2 atoms): 9 s on 4 vCPUs (AMD EPYC).", "VASP, rVV10 relaxation (2 atoms, 6×6×6 k-mesh, 2 steps): 10 s on 16 vCPUs (Intel Xeon).", "VASP, rVV10 single point with band energies (2 atoms, 7×7×7 k-mesh, bands at 85 k-points): 10 s on 16 vCPUs (AMD EPYC).", "Together these used 9.9 vCPU-minutes."]}}